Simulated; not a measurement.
{"formula": "Pb2Sb2O7", "space_group": "Fd-3m", "property": "optical response and colour of a metal", "method": {"name": "r²SCAN", "program": "dft", "known_error": "In our tests on 21 metals, its reflectance near 633 nm missed the measured one by 4 percentage points in the median, but by 19 to 28 in copper, TiN and AuAl₂, and in an earlier test by 38 in VN."}, "notes": ["The spectrum is that of independent particles, without local fields or spin–orbit coupling. The free electrons' damping isn't calculated, but taken as 0.1 eV. The transitions between bands are smeared by 0.1 eV, and their lifetimes, which would smooth peaks and dips, are left out.", "A reflectance is a flat surface's at normal incidence, and the colour is that of its mirror reflection in daylight. They and ε are means over polarisations. The film is free-standing and has that mean ε, and the sunlight is AM1.5G. The sphere is far smaller than the wavelength, and a value for a range is a mean over photon energy.", "These are the figures of the magnetic order that is given, and can change much with that order. The plasma energy and colour can be far off if the moments are false.", "The lowest plasmon is taken as the first energy at which ε₁ rises through zero with an ε₂ under 2, or under 5 if that zero is sharp. The strongest peak of energy loss can lie far higher. Over 8 eV ε₁ often grazes zero, so the plasmon can be many eV wide, and another zero could have counted. Its energy hasn't been tested against measurement.", "The remaining notes are on the crystal's structure and ground state.", "Without a U, r²SCAN can turn an insulating oxide or halide with moments into a metal.", "r²SCAN can give a metal moments that are too large, or that the real one lacks, and can choose the wrong order."], "caution": "The crystal's structure or ground state is in some doubt; see the notes after the results.", "structure": {"origin_choice": 2, "cell": {"a": 10.714}, "sites": [["Pb", "16c", 0, 0, 0], ["Sb", "16d", 0.5, 0.5, 0.5], ["O", "8a", 0.125, 0.125, 0.125], ["O", "48f", 0.4346, 0.125, 0.125]], "relaxed_in": "r²SCAN", "starting_structure": "a calculated one from the Materials Project"}, "values": {"unscreened_plasma_energy_of_free_electrons_eV": 1.68, "lowest_plasmon_eV": 13.67, "interband_onset_eV": 0.58, "reflectance_percent": {"450 nm": 16, "550 nm": 17, "633 nm": 15, "650 nm": 14}, "permittivity_at_633_nm": {"ε1": 5.0, "ε2": 0.11}, "interband_ε2": {"0.5 eV": 0.84, "0.75 eV": 1.5, "1 eV": 1.8, "1.25 eV": 0.23, "1.5 eV": 0.14, "2 eV": 0.08, "3 eV": 0.61, "5 eV": 2.6}, "colour_CIELAB": {"L*": 47, "a*": -2, "b*": 1, "C*": 2}, "sunlight_absorbed_by_an_opaque_piece_percent": 85, "daylight_through_a_10_nm_film_percent": 87, "absorption_of_a_small_sphere_in_water_um2_per_um3": {"400 to 700 nm": 2.0, "700 to 1350 nm": 2.4}, "mean_interband_ε2_from_800_to_2500_nm": 1.0}, "ground_state": {"method": "r²SCAN", "program": "dft", "energy_above_hull_meV_per_atom": 93, "magnetic_order": "ferromagnetic", "kind_of_order_is_decided_in_this_method": false}, "notes_on_the_results": {"notes": ["The mean ε₁ first rises through zero at 0.67 eV, but with an ε₂ of 2.1 that is too damped to count as a plasmon. With such a loss a zero counts only if its width is under a fifth of its energy, and this one's width is 0.23 eV, which depends on the assumed damping. The lowest zero that is sharp, or has little loss, is the plasmon at 13.67 eV.", "Up to 8 eV, the mean ε₂ of the transitions between bands has local peaks of 2.3 at 0.9 eV, 1.2 at 2.4 eV, 5.4 at 6.2 eV and 7.0 at 7.2 eV. It first reaches 1 at 0.58 eV. A clear window, in which it stays under 1 just above the plasmon, is looked for only where the plasmon lies under 5 eV.", "Between 0.5 and 5 eV, a small sphere of it in water absorbs with its most prominent peak at 0.55 eV, where its cross-section for each volume is 22 μm² per μm³ and ε is −3.0 + 2.6i. The sphere's plasmon needs ε₁ near −3.5 and a small ε₂.", "The remaining notes are on the crystal's structure and ground state.", "Another structure of this formula, one from the Materials Project in space group Ima2, lies 90 meV per atom below the crystal.", "The magnetic order is undecided, since no order with opposed spins was tried."]}, "run_times": {"this_property": ["r²SCAN single point with independent-particle optics (22 atoms, 7×7×7 k-mesh, 196 bands, k·p interpolation between the k-points, spin-polarised): 75 s on 16 vCPUs (AMD EPYC)."]}}